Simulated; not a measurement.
{"formula": "MgO", "space_group": "Fm-3m", "property": "the optical frequencies, with the atoms that move in each", "method": {"name": "lattice dynamics at Γ, starting from the crystal as relaxed in revTPSS", "program": "VASP 6.6.1", "run_in": "revTPSS", "as_run": ["VASP calculated the vibrations at Γ from displacements in revTPSS, for the relaxed crystal."], "in_general": "The harmonic frequencies at the zone centre of the primitive cell are calculated in the ground state's own method and magnetic order, for a metal or an insulator. They leave out the longitudinal shift, anharmonicity and the rest of the zone, so they can't show that a crystal is stable. Against 15 or more crystals' measurements, r²SCAN's and HSE06's highest frequency was typically 2 or 3% off, more if soft. Our DFT code gives the force constants, or VASP the forces on displaced atoms, from which our own scripts take them. The scripts impose the crystal's symmetry and the acoustic sum rule, and find the modes."}, "notes": ["VASP calculated the vibrations at Γ from displacements in revTPSS, for the relaxed crystal."], "structure": {"cell": {"a": 4.226}, "sites": [["Mg", "4a", 0, 0, 0], ["O", "4b", 0.5, 0.5, 0.5]], "relaxed_in": "revTPSS", "starting_structure": "a measured one from the Crystallography Open Database"}, "values": {"lowest_optical_vibration_at_Γ_in_cm⁻¹": 392, "highest_vibration_at_Γ_without_the_longitudinal_shift_in_cm⁻¹": 392}, "notes_on_the_results": {"notes": ["Optical vibrations at Γ in cm⁻¹: 392 (×3). Its kinetic energy is 60% O and 40% Mg. In a polar crystal these are the transverse frequencies.", "Each element's frequency in cm⁻¹, if one of its atoms moved in every primitive cell, all in step, with the other atoms held, as a root mean square over sites and directions: Mg 247 and O 304. That leaves out the forces between an atom and its own copies, the nearest 3.0 Å away, so an atom that moved alone could be far faster. The root mean square of all the frequencies at Γ, with the three acoustic ones as zero, is 277 cm⁻¹."]}, "run_times": {"this_calculation": ["VASP, revTPSS forces in one displaced cell for Γ phonons, 2 runs (2 atoms, 8×8×8 k-mesh): 10 to 15 s each on 16 vCPUs."]}}